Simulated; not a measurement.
{"material": "A free film of non-polar orthorhombic (Pbcn) ZrO2 with (001) faces, 4 layers of cations thick, at its crystal's own lattice, bare", "series": ["A free film of ZrO2 with faces that come from the fluorite cube's {100}, 4 layers of cations thick, at its crystal's own lattice, bare. What changes is the phase and its face.", "A free film of non-polar orthorhombic (Pbcn) ZrO2 with (001) faces, at its crystal's own lattice, bare. What changes is the thickness.", "A free film of a compound in the phase non-polar orthorhombic (Pbcn) with (001) faces, 4 layers of cations thick, at its crystal's own lattice, bare. What changes is the compound."], "method": "Plane-wave PAW DFT in VASP 6.6.1, with static nuclei and a 600 eV cutoff, on a neutral periodic film of Zr8O16 with 14 Å of vacuum and a dipole correction. It was cut from the crystal's r²SCAN+rVV10 structure (indexed on a cell of 5.029, 5.615 and 5.183 Å at 90.0°, 90.0° and 90.0°), with a face of 5.029 × 5.615 Å at 90.0°. Energies are on a 2×2 k-mesh that is shifted off Γ. Levels are on a 2×2 one with Γ, which can miss a band's edge, and so are HSE06's energies, as differences from r²SCAN+rVV10's. One-shot HSE06 is HSE06's energy and levels on r²SCAN+rVV10's orbitals, without self-consistency. There is no vibrational energy, substrate or electrode. The learned potential PET-MAD, with an electrostatic term of ours, relaxed 183 arrangements of a face on 1 cut between the layers of cations, with the inside held, and then 16 whole films. It also relaxed 4 starts made from the forms that like films take at another thickness or strain, in a smaller cell or in a like compound. With steps from PET-MAD, r²SCAN+rVV10 relaxed 5 structures, and this is the lowest. The others ended +0.28, +0.28, +0.28 and +0.28 eV from it. One that only DFT keeps may have little or no barrier against leaving its phase. No larger cell was searched, and no other phase unless this film or a like one fell into it. Every atom was free, with no symmetry. The other functionals' values are single points on that structure and on its crystal's. By our own marks, a film keeps its phase if at most a twentieth of its middle layers' bonds break, as few are new, and as vectors they lie within 0.35 Å of the crystal's on average. A bond that moves by over 1.2 Å counts as broken.", "known_errors": ["r²SCAN+rVV10's bare surface energies, as means over Wulff shapes, against 17 measured on oxides, nearly all by calorimetry on powders: 28% off on average (our mark is 25%), and 7 are too large in size; the changes between them are 79% off (mark 50%), and 37 of 49 go the right way. This missed our marks. The measurements disagree too: monoclinic ZrO2 has 3.45 J/m² by its heat of solution (Radha et al., 2009), and 1.93 by that of adsorbing water (Drazin and Castro, 2015).", "r²SCAN+rVV10's shifts of the outer atoms, against 18 from diffraction on TiO2, Al2O3, MgO and ZnO: 64% off on average (our mark is 40%), and 12 are too large in size; 16 of 18 have the right sign. This missed our marks.", "The crystals' ionisation energies in HSE06, one-shot or self-consistent, against 9 from photoemission on oxides and GaN: 7% off on average (our mark is 10%), and 3 are too large in size; the changes between them are 71% off (mark 50%), and 24 of 27 go the right way. This missed our marks.", "A search with twice the effort, from another seed, found a lower form, by over 0.02 J/m², in 0 of 40 bare films that keep their phase. The largest gain was 0.00 J/m², or 0% of their mean surface energy.", "The records give the forms so found, but a film with no such start may have missed as much.", "In PBEsol, Quantum ESPRESSO's energies for each area differ from VASP's by 1.1% on average, in 82 of our bare films.", "On average over the 319 of our bare ZrO2 films that had both, one-shot HSE06 differs from self-consistent HSE06 by 0.2% in the energy for each area, +0.05 eV (+0.6%) in the ionisation energy and +0.12 eV (+2.4%) in the gap."], "doubts": ["Some of these results are doubtful; see the notes after them."], "thickness_at_the_crystal's_density_nm": 1.04, "r²SCAN+rVV10_phase": "Of the 36 bonds that its middle has as cut, it has broken 12, and it has made 6 new. As vectors they lie 0.96 Å from the crystal's. The coordination there is 5.8. So it has left its phase, as it was cut. Of the compound's crystals that we calculated, each turned and strained to fit, the nearest to its middle is tetragonal (P4₂/nmc), with the atoms a root-mean-square 0.40 Å off, and the next is non-polar orthorhombic (Pbcn), at 0.47 Å. That is no close fit.", "energies": {"about": "The film's energy over that of its crystal, for the area of its two faces, so it's their mean.", "excess_energy_J_per_m2": {"r²SCAN+rVV10": 1.696, "r²SCAN": 1.448, "PBEsol": 1.32, "LDA": 1.579, "one-shot HSE06": 1.307, "HSE06": 1.298, "spread_as_percent_of_the_main_value": 23}, "the_compound's_usual_phase": "monoclinic (P2₁/c)", "the_film's_energy_over_that_phase's_crystal_meV_per_cation": {"r²SCAN+rVV10": 889.8, "r²SCAN": 763.8, "PBEsol": 740.9, "LDA": 893.9, "one-shot HSE06": 684.4, "HSE06": 683.9}, "its_own_crystal's_part_of_that_meV_per_cation": {"r²SCAN+rVV10": 142.5, "r²SCAN": 125.9, "PBEsol": 159.5, "LDA": 198.1, "one-shot HSE06": 108.6, "HSE06": 112.1}}, "r²SCAN+rVV10_stress": {"about": "The film's stress beyond its crystal's, as the mean of its two faces. It's positive where a face would shrink, and x is along the cell's first axis.", "excess_stress_N_per_m": {"xx": -0.44, "yy": 4.75, "xy": 4.33}}, "levels_eV": {"the_top's_vacuum_over_the_bottom's": {"r²SCAN+rVV10": 0.0, "r²SCAN": 0.0, "PBEsol": 0.0, "LDA": 0.0, "HSE06": 0.0}, "about_the_edges": "Against the vacuum beside each face. The film's own edges are its last filled and first empty levels, wherever in the film they lie.", "the_film's_own_edges": {"r²SCAN+rVV10": {"top": {"ionisation_energy": 7.21, "electron_affinity": 2.73}, "bottom": {"ionisation_energy": 7.21, "electron_affinity": 2.74}, "gap": 4.47}, "one-shot HSE06": {"top": {"ionisation_energy": 7.98, "electron_affinity": 2.29}, "bottom": {"ionisation_energy": 7.98, "electron_affinity": 2.29}, "gap": 5.69}, "HSE06": {"top": {"ionisation_energy": 7.92, "electron_affinity": 2.34}, "bottom": {"ionisation_energy": 7.92, "electron_affinity": 2.34}, "gap": 5.57}}}, "r²SCAN+rVV10_structure": {"about": "Coordinations are Hoppe's effective ones, with their weighted bond lengths. An anion's charge is Bader's, with its hydrogens'. A face's anions are those down to 1.2 Å under its outer layer of cations.", "space_group_within_0.05_A": "P-1", "its_cut_leaves_two_like_faces": true, "the_crystal": {"coordination": 5.7, "bond_A": 2.096, "bader_charge_e": 2.69, "anions": ["8 O on 3 cations at 2.11 Å, -1.34 e"]}, "layers_of_cations_from_the_top": {"coordination": [4.9, 5.8, 5.8, 4.9], "bond_A": [2.056, 2.088, 2.088, 2.056], "bader_charge_e": [2.6, 2.65, 2.65, 2.6]}, "spacings_between_them_A": [2.761, 2.731, 2.759], "their_changes_from_the_crystal's_percent": [6.5, 5.4, 6.5], "each_face's_anions_and_any_foreign_ones_inside": {"top": ["2 O on 2 cations at 2.04 Å, -1.29 e", "2 O on 3 cations at 2.10 Å, -1.33 e"], "bottom": ["2 O on 2 cations at 2.04 Å, -1.29 e", "2 O on 3 cations at 2.10 Å, -1.33 e"]}, "cell_A": [[5.029, 0.0, 0.0], [0.0, 5.615, 0.0], [0.0, 0.0, 23.8]], "fractional_positions": {"O": "0.4477 0.1039 0.7063; 0.9477 0.6039 0.7063; 0.4239 0.5710 0.6417; 0.9239 0.0710 0.6417; 0.8375 0.4550 0.5901; 0.3375 0.9550 0.5901; 0.2807 0.4535 0.5238; 0.7807 0.9535 0.5238; 0.7168 0.5463 0.4762; 0.2168 0.0463 0.4762; 0.1602 0.5453 0.4098; 0.6602 0.0453 0.4098; 0.5748 0.4299 0.3584; 0.0748 0.9299 0.3584; 0.0513 0.3972 0.2937; 0.5513 0.8972 0.2937", "Zr": "0.7138 0.3579 0.6734; 0.2138 0.8579 0.6734; 0.5576 0.6727 0.5574; 0.0576 0.1727 0.5574; 0.4395 0.3273 0.4426; 0.9395 0.8273 0.4426; 0.2851 0.6432 0.3267; 0.7851 0.1432 0.3267"}}, "notes_on_the_results": {"doubts": ["ZrO2's free Pbcn crystal isn't quite a minimum in r²SCAN+rVV10. ", "This film has left the phase that it was cut from, so its values are those of what it became, and its energy for each area isn't that phase's surface energy. "]}, "run_times": ["a crystal's r²SCAN+rVV10 relaxation in VASP, with steps from PET-MAD, 10 runs (12 to 24 atoms): 274 to 1,537 s each on 16 vCPUs (AMD EPYC, Intel Xeon).", "a search of the faces with the learned potential PET-MAD, 2 runs (24 atoms): 124 to 141 s each on 16 vCPUs (AMD EPYC, Intel Xeon).", "a film's r²SCAN+rVV10 relaxation in VASP, with steps from PET-MAD, 6 runs (24 atoms): 330 to 2,222 s each on 16 vCPUs (AMD EPYC, Intel Xeon).", "relaxations with the learned potential PET-MAD (24 atoms): 33 s on 8 vCPUs (Intel Xeon).", "a film's single points in VASP, in r²SCAN+rVV10, r²SCAN, PBEsol and the LDA, with Bader's charges by critic2 (24 atoms): 453 s on 16 vCPUs (AMD EPYC).", "a film's one-shot HSE06 single point in VASP, after one in r²SCAN+rVV10 (24 atoms): 261 s on 16 vCPUs (AMD EPYC).", "a film's HSE06 single point in VASP, after one in r²SCAN+rVV10 (24 atoms): 1,135 s on 16 vCPUs (AMD EPYC).", "a crystal's single points in VASP, in r²SCAN+rVV10, r²SCAN, PBEsol and the LDA, with Bader's charges by critic2 (12 atoms): 153 s on 8 vCPUs (AMD EPYC).", "a crystal's one-shot HSE06 single point in VASP, after one in r²SCAN+rVV10, 3 runs (12 atoms): 97 to 199 s each on 8 vCPUs (AMD EPYC).", "a crystal's HSE06 single point in VASP, after one in r²SCAN+rVV10 (12 atoms): 698 s on 16 vCPUs (AMD EPYC).", "a crystal's single points in VASP, in r²SCAN+rVV10, r²SCAN, PBEsol and the LDA, with Bader's charges by critic2, 2 runs (12 atoms): 179 to 256 s each on 16 vCPUs (AMD EPYC).", "a crystal's HSE06 single point in VASP, after one in r²SCAN+rVV10, 2 runs (12 atoms): 838 to 1,148 s each on 32 vCPUs (AMD EPYC).", "a crystal's r²SCAN+rVV10 relaxation in VASP, with steps from PET-MAD, 2 runs (12 atoms): 330 to 446 s each on 8 vCPUs (Intel Xeon)."]}